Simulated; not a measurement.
{"formula": "BiU3O4", "space_group": "P4/mmm", "property": "Bader charges", "method": {"name": "r²SCAN+U (U = 1 eV on uranium), with Bader's analysis of the density", "program": "our DFT code", "known_error": "In our tests on over 100 crystals, our DFT code's and VASP's mean charges of an element differed by 0.01 e in the median, and by about 0.3 e at most, in perchlorates, where our DFT code's match a calculation with all the electrons."}, "notes": ["Sites are numbered by element in the order of the structure's list, and are given only where an element's atoms differ by 0.05 e or more.", "A Bader charge is not an oxidation state: in a salt it's usually smaller, and in an alloy it also counts how the atoms share the space.", "Our own script averages the atoms' charges, and gives any maximum of the density on a bond between two like atoms of a non-metal or metalloid to those atoms.", "Electrons between the atoms, as in an electride, count as an atom's unless the density has a maximum there.", "The values leave out spin–orbit coupling.", "The remaining notes are on the crystal's structure and ground state.", "An order of f orbitals can distort a crystal far more here than it really does.", "r²SCAN+U can choose the wrong magnetic order, or give one to a crystal that really has none."], "caution": "The crystal's structure or ground state is in some doubt; see the notes after the results.", "values": {"mean_charges_e": {"Bi": -1.24, "U": 2.21, "O": -1.34}, "charges_of_unlike_sites_e": {"U1": 2.56, "U2": 2.03}, "mean_basin_volumes_Å3": {"Bi": 38.8, "U": 19.3, "O": 12.5}}, "structure": {"cell": {"a": 3.949, "c": 9.413}, "sites": [["Bi", "1a", 0, 0, 0], ["U", "1b", 0, 0, 0.5], ["U", "2h", 0.5, 0.5, 0.2233], ["O", "4i", 0, 0.5, 0.3544]], "relaxed_in": "r²SCAN+U (U = 1 eV on uranium)", "starting_structure": "a guess, made by putting other elements into another crystal's structure, and relaxing or resizing it with learned potentials"}, "ground_state": {"method": "r²SCAN+U", "program": "our DFT code", "energy_above_hull_meV_per_atom": 4, "magnetic_order": "ferromagnetic"}, "notes_on_the_results": {"notes": ["The remaining notes are on the crystal's structure and ground state.", "The search of magnetic orders also led to another form, with space group C2/m and 18.35 Å³ per atom, which is 5 meV per atom lower, and which the energy above the hull doesn't count.", "The ground state's moments on uranium are the spins alone, without the orbital moments that spin–orbit coupling brings. The real moments on uranium, and their order, may be quite different, and in many such metals they vanish.", "An order of the f orbitals strains the crystal by up to 2.0% and shifts atoms by up to 0.04 Å, which is averaged out in the structure that is given.", "The crystal comes out as a metal with its U, which suits insulators: a U favours moments, and an order of charges or orbitals that would open a gap can be missed.", "Spin–orbit coupling takes the ground state's density of states at the Fermi level from 0.37 to 0.46 per eV per atom."]}, "run_times": {"this_property": ["Our DFT code, r²SCAN+U single point with Bader charges (8 atoms, 648 k-points, spin-polarised): 2.5 min on 16 vCPUs (AMD EPYC)."]}}